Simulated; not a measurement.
{"material": "amorphous SiO₂/largely crystalline HfO₂ with an oxide layer of 75% Ti and 25% Ga", "family": "dipole layers between amorphous silica and largely crystalline hafnia", "design": {"dopant": "Ga", "codopant": "Ti", "share": 75}, "added_cations_1e14_per_cm2": {"Ga": 1.81, "Ti": 5.44}, "method": "Learned potentials made this structure. NEP89 quenched the two films, and PET-MAD relaxed them, and then, with every mass set to 25 u, melted the middle of the stack at 5000 K, held it at 3200 K for 4.5 ps, cooled it to 1400 K in 9 ps and then to 100 K, and relaxed it. r²SCAN at 500 eV (PAW, Γ point, dipole correction) then relaxed it for up to 12 steps, towards 0.12 eV/Å. Atoms tagged 0 stayed where the potentials put them, and those tagged 2 moved as one body. The undoped stacks' and crystalline oxides' values were calculated beforehand in the DFT code, with the same PAW files. A threshold shift is the vacuum step of a blank, which is the same stack with a layer of HfO₂, less this stack's.", "check_against_measurements": "This method missed its check: for six elements, differences between mean shifts were 0.32 V off, where 0.25 was allowed and predicting no change gives 0.44. That supports a large change's direction, and not its size. The other quantities are unchecked. No measured shift was compared for Ga. Measured with Ti alone, in other stacks: about +0.25 V for 1 nm of its oxide (Maeng et al., Applied Physics Letters 96, 082905, 2010).", "limits": "There is no silicon channel, gate metal or fixed charge, and the layer was put at the interface by hand. The potentials have no explicit long-range electrostatics. PET-MAD's energies favour large dipoles more than r²SCAN's do, so it probably exaggerates differences between layers. The slab's free faces can set its gap. The melt's height is fixed by an assumed volume for each oxide, which the added thickness mostly repeats.", "note": "This is one small glass. Its step scatters from glass to glass by 0.6 to 1.2 V, depending on the layer, so only the mean of many is a prediction. A state's shares are as the DFT code divides it among the atoms, and another division would give other shares.", "zero_of_the_shifts": "The blank only adds HfO₂ to HfO₂, which should shift nothing, yet its vacuum step lies 0.26 ± 0.05 V from that of the stack with no layer, for an unknown cause. So the zero of these shifts is unsure by about that much, and those from the blank were mostly more negative than the measured ones.", "threshold_shift_of_all_cells_V": {"mean": 0.003, "standard_error": 0.065, "cells": 126, "mean_from_the_stack_with_no_layer": 0.259}, "r2SCAN": {"vacuum_step_hafnia_less_silica_eV": -1.052, "slab_gap_eV": 3.06, "highest_filled_state_shares": {"O": 0.95, "Si": 0.0, "Hf": 0.05, "Ti": 0.0, "Ga": 0.0}, "lowest_empty_state_shares": {"O": 0.21, "Si": 0.01, "Hf": 0.01, "Ti": 0.77, "Ga": 0.0}, "threshold_shift_V": -0.376, "largest_force_left_eV_per_angstrom": 0.05, "dopants": {"Ga": {"effective_coordination_number": 4.37, "oxygen_bond_angstrom": 1.882, "share_of_its_oxygens_on_Si": 0.12, "share_of_its_oxygens_on_Hf": 1.0}, "Ti": {"effective_coordination_number": 4.2, "oxygen_bond_angstrom": 1.858, "share_of_its_oxygens_on_Si": 0.32, "share_of_its_oxygens_on_Hf": 0.59}}, "Si_O_Si_bridges": 43, "oxygens_on_one_Si": 10, "O_O_bonds": 0}, "structure_from_the_learned_potentials": {"cell_angstrom": [10.5, 10.5, 29.0], "elements": "O Si Si Si O O O Si O O O Si Si O Si O Si Si Si O Si O O Si O O O Si Si O O O O O Si O O Si O O Si O O O O Si O O Si O O O O Si O Si O O O Si Si O O Si O O O O O O O O O O O O O O O Hf O O O Hf O O O Hf O O Hf O Hf O O O O Hf O O O Hf O O Hf O O Hf Hf Hf O O O Hf O Hf O O O O O Hf Hf Hf Hf O O O Hf Hf O O Hf O O O Hf Hf Hf O Hf O O O Ti Ti O O Ga O O Ti O O O Ti Ti O Ti O O Ga O O O O O", "tags": "00111100000110111001000110100110001110100111110011010100111110001101111012212111111212121221211121122221122121122121221212122111122212221121222111111111111111111111111", "positions_angstrom": [[3.377, 3.662, 5.982], [4.443, 4.417, 6.966], [7.138, 6.53, 9.132], [4.24, 10.187, 12.112], [6.962, 7.494, 12.12], [0.82, 5.4, 11.63], [4.053, 10.207, 8.431], [3.452, 9.07, 7.428], [10.32, 10.194, 5.796], [0.429, 7.787, 7.079], [9.6, 4.135, 7.294], [2.293, 8.541, 13.746], [4.824, 10.484, 9.832], [0.727, 4.237, 5.339], [4.746, 4.144, 12.767], [4.079, 0.912, 10.999], [1.809, 6.618, 11.172], [1.226, 7.245, 8.428], [0.24, 4.218, 8.412], [3.35, 4.267, 13.642], [5.361, 7.169, 6.911], [0.87, 9.965, 8.251], [9.397, 2.346, 5.305], [8.091, 8.24, 11.258], [0.464, 1.097, 10.331], [4.699, 8.564, 6.524], [8.466, 1.671, 11.017], [9.644, 3.925, 5.707], [10.428, 0.563, 8.926], [2.062, 7.429, 12.568], [8.942, 10.392, 9.209], [4.219, 6.012, 6.844], [7.773, 5.666, 7.938], [6.551, 6.678, 5.919], [0.747, 3.894, 11.082], [4.55, 3.748, 11.202], [10.173, 3.805, 9.844], [0.819, 9.331, 6.751], [5.337, 10.427, 13.284], [2.749, 7.837, 8.266], [1.814, 3.294, 6.185], [8.211, 7.566, 9.786], [2.889, 9.82, 12.914], [0.834, 9.121, 14.436], [5.363, 5.647, 12.715], [3.506, 4.377, 15.265], [6.019, 4.172, 6.574], [0.948, 5.666, 8.524], [7.783, 0.422, 10.208], [6.318, 0.597, 9.522], [9.992, 1.498, 7.673], [9.503, 8.157, 12.061], [1.41, 1.772, 5.775], [3.533, 4.306, 10.05], [2.364, 9.515, 6.3], [7.235, 5.285, 6.429], [4.57, 5.563, 15.663], [2.161, 3.488, 10.398], [1.069, 7.575, 10.057], [9.987, 1.475, 11.613], [6.728, 5.914, 11.924], [4.112, 3.984, 8.491], [5.928, 7.349, 8.439], [10.37, 1.303, 6.091], [6.6, 5.586, 10.33], [0.162, 2.842, 12.176], [1.483, 3.366, 7.783], [7.601, 9.762, 11.307], [4.786, 9.188, 10.89], [8.03, 5.171, 12.532], [3.125, 5.872, 10.462], [8.346, 4.826, 5.312], [0.244, 3.689, 17.524], [3.461, 5.245, 21.877], [10.46, 10.494, 21.874], [7.042, 1.436, 18.04], [6.96, 7.772, 21.687], [6.15, 8.469, 15.723], [1.589, 3.84, 19.634], [3.284, 7.768, 19.545], [8.663, 6.498, 20.075], [1.794, 1.348, 20.004], [7.911, 4.42, 15.293], [10.461, 3.771, 23.263], [6.652, 9.447, 18.62], [8.709, 2.477, 23.634], [8.701, 1.306, 20.05], [1.711, 1.108, 22.157], [2.095, 10.385, 16.981], [5.21, 7.73, 23.642], [3.461, 3.769, 23.26], [3.572, 4.542, 18.275], [5.212, 1.106, 22.157], [8.779, 3.762, 19.472], [3.879, 9.619, 19.07], [6.355, 3.927, 17.622], [3.459, 2.518, 21.674], [8.54, 0.043, 18.457], [5.223, 1.454, 20.021], [1.714, 4.917, 23.694], [3.461, 10.491, 21.871], [8.711, 6.363, 22.174], [1.71, 2.477, 23.628], [3.588, 1.721, 18.074], [1.587, 5.204, 18.035], [8.711, 10.174, 23.691], [10.462, 5.247, 21.881], [7.126, 7.591, 19.311], [10.46, 9.026, 23.27], [6.402, 3.164, 15.544], [5.181, 6.728, 19.976], [5.211, 2.476, 23.629], [10.453, 2.522, 21.676], [0.325, 0.243, 16.093], [5.211, 4.916, 23.692], [10.383, 7.562, 19.525], [10.452, 7.774, 21.688], [8.708, 7.731, 23.649], [8.129, 7.317, 17.532], [6.959, 2.52, 21.674], [3.203, 7.113, 17.605], [8.71, 1.11, 22.16], [7.054, 2.865, 19.54], [5.213, 6.358, 22.17], [6.962, 3.769, 23.262], [10.428, 4.689, 14.257], [1.455, 8.907, 19.455], [0.27, 6.613, 17.856], [5.264, 0.362, 18.295], [3.461, 9.025, 23.266], [6.963, 5.245, 21.879], [1.712, 10.172, 23.688], [10.409, 2.645, 19.417], [5.21, 10.172, 23.689], [1.708, 7.73, 23.641], [8.713, 4.918, 23.695], [3.475, 2.946, 19.661], [0.388, 3.3, 15.568], [6.961, 9.024, 23.268], [9.725, 1.733, 15.469], [1.711, 6.36, 22.171], [6.962, 10.492, 21.874], [3.458, 7.77, 21.686], [8.932, 8.971, 19.558], [8.067, 8.154, 16.011], [5.26, 5.156, 18.416], [5.782, 3.28, 13.637], [5.354, 4.028, 19.95], [3.301, 1.351, 16.245], [1.756, 1.795, 15.357], [8.03, 9.577, 14.334], [9.603, 9.217, 13.5], [2.096, 4.622, 16.007], [9.192, 9.589, 16.68], [1.757, 6.442, 19.99], [6.22, 10.262, 14.826], [4.488, 7.305, 16.238], [6.953, 1.33, 15.261], [8.84, 5.43, 14.151], [4.262, 3.017, 15.798], [10.359, 0.985, 18.049], [2.128, 10.486, 18.818], [10.005, 0.32, 12.733], [3.324, 8.039, 14.9], [5.77, 6.798, 17.668], [8.981, 7.206, 14.735], [4.819, 0.233, 16.238]]}, "structure_after_r2SCAN": {"cell_angstrom": [10.5, 10.5, 29.0], "elements": "O Si Si Si O O O Si O O O Si Si O Si O Si Si Si O Si O O Si O O O Si Si O O O O O Si O O Si O O Si O O O O Si O O Si O O O O Si O Si O O O Si Si O O Si O O O O O O O O O O O O O O O Hf O O O Hf O O O Hf O O Hf O Hf O O O O Hf O O O Hf O O Hf O O Hf Hf Hf O O O Hf O Hf O O O O O Hf Hf Hf Hf O O O Hf Hf O O Hf O O O Hf Hf Hf O Hf O O O Ti Ti O O Ga O O Ti O O O Ti Ti O Ti O O Ga O O O O O", "tags": "00111100000110111001000110100110001110100111110011010100111110001101111012212111111212121221211121122221122121122121221212122111122212221121222111111111111111111111111", "positions_angstrom": [[3.377, 3.662, 5.982], [4.443, 4.417, 6.966], [7.142, 6.532, 9.119], [4.352, 10.08, 12.081], [7.084, 7.397, 12.134], [0.842, 5.347, 11.601], [4.053, 10.207, 8.431], [3.452, 9.07, 7.428], [10.32, 10.194, 5.796], [0.429, 7.787, 7.079], [9.6, 4.135, 7.294], [2.479, 8.363, 13.738], [4.857, 10.453, 9.816], [0.727, 4.237, 5.339], [4.923, 3.978, 12.649], [4.113, 0.83, 11.018], [1.846, 6.551, 11.14], [1.226, 7.245, 8.428], [0.24, 4.218, 8.412], [3.533, 4.037, 13.529], [5.361, 7.169, 6.911], [0.87, 9.965, 8.251], [9.397, 2.346, 5.305], [8.144, 8.196, 11.232], [0.494, 1.064, 10.326], [4.699, 8.564, 6.524], [8.507, 1.597, 11.104], [9.644, 3.925, 5.707], [10.428, 0.563, 8.926], [2.159, 7.314, 12.539], [8.948, 10.4, 9.215], [4.219, 6.012, 6.844], [7.773, 5.666, 7.938], [6.551, 6.678, 5.919], [0.778, 3.831, 11.075], [4.652, 3.664, 11.087], [10.199, 3.763, 9.841], [0.819, 9.331, 6.751], [5.513, 10.324, 13.181], [2.749, 7.837, 8.266], [1.814, 3.294, 6.185], [8.226, 7.567, 9.741], [3.063, 9.666, 12.943], [1.032, 8.948, 14.4], [5.529, 5.486, 12.684], [3.753, 4.127, 15.138], [6.019, 4.172, 6.574], [0.948, 5.666, 8.524], [7.801, 0.398, 10.239], [6.344, 0.595, 9.54], [9.992, 1.498, 7.673], [9.61, 8.112, 11.931], [1.41, 1.772, 5.775], [3.56, 4.254, 10.037], [2.364, 9.515, 6.3], [7.235, 5.285, 6.429], [4.854, 5.289, 15.497], [2.201, 3.428, 10.411], [1.104, 7.548, 10.062], [10.049, 1.393, 11.639], [6.88, 5.814, 11.894], [4.112, 3.984, 8.491], [5.928, 7.349, 8.439], [10.37, 1.303, 6.091], [6.656, 5.558, 10.303], [0.214, 2.775, 12.177], [1.483, 3.366, 7.783], [7.62, 9.699, 11.291], [4.866, 9.12, 10.82], [8.217, 5.069, 12.408], [3.158, 5.812, 10.44], [8.346, 4.826, 5.312], [0.545, 3.382, 17.42], [3.796, 4.855, 21.718], [10.795, 10.104, 21.714], [7.349, 1.092, 17.885], [7.295, 7.382, 21.527], [6.382, 8.222, 15.596], [1.914, 3.484, 19.51], [3.614, 7.426, 19.404], [8.986, 6.146, 19.903], [2.133, 0.978, 19.846], [8.093, 4.292, 15.137], [10.796, 3.381, 23.103], [6.957, 9.112, 18.482], [9.044, 2.087, 23.474], [9.013, 0.948, 19.905], [2.045, 0.717, 21.997], [2.386, 10.118, 16.816], [5.545, 7.339, 23.483], [3.796, 3.379, 23.1], [3.887, 4.199, 18.127], [5.547, 0.716, 21.997], [9.083, 3.4, 19.336], [4.192, 9.265, 18.876], [6.641, 3.594, 17.449], [3.794, 2.128, 21.514], [8.832, -0.292, 18.318], [5.547, 1.085, 19.865], [2.049, 4.527, 23.534], [3.795, 10.101, 21.711], [9.046, 5.973, 22.014], [2.045, 2.087, 23.468], [3.932, 1.42, 17.922], [1.902, 4.89, 17.927], [9.046, 9.784, 23.531], [10.796, 4.857, 21.722], [7.452, 7.252, 19.151], [10.795, 8.636, 23.11], [6.632, 2.967, 15.352], [5.513, 6.374, 19.82], [5.546, 2.086, 23.469], [10.788, 2.132, 21.516], [0.597, 0.03, 15.969], [5.546, 4.526, 23.533], [10.702, 7.222, 19.38], [10.787, 7.383, 21.528], [9.043, 7.34, 23.489], [8.432, 7.024, 17.354], [7.294, 2.13, 21.515], [3.503, 6.76, 17.474], [9.045, 0.72, 22.0], [7.364, 2.505, 19.393], [5.548, 5.968, 22.011], [7.297, 3.379, 23.102], [10.663, 4.529, 14.208], [1.787, 8.553, 19.309], [0.583, 6.286, 17.71], [5.577, 0.033, 18.13], [3.796, 8.635, 23.106], [7.298, 4.855, 21.719], [2.047, 9.782, 23.528], [10.726, 2.303, 19.28], [5.544, 9.782, 23.529], [2.043, 7.34, 23.481], [9.047, 4.528, 23.535], [3.794, 2.607, 19.52], [0.637, 3.083, 15.456], [7.296, 8.634, 23.109], [9.974, 1.528, 15.381], [2.046, 5.969, 22.011], [7.296, 10.102, 21.714], [3.793, 7.38, 21.526], [9.246, 8.616, 19.386], [8.291, 7.921, 15.877], [5.568, 4.822, 18.272], [5.986, 3.082, 13.45], [5.679, 3.682, 19.804], [3.571, 1.088, 16.104], [2.007, 1.569, 15.256], [8.195, 9.369, 14.181], [9.795, 9.055, 13.428], [2.364, 4.377, 15.897], [9.426, 9.358, 16.486], [2.092, 6.088, 19.832], [6.434, 10.074, 14.689], [4.771, 7.028, 16.113], [7.198, 1.14, 15.086], [9.082, 5.264, 14.023], [4.51, 2.758, 15.639], [10.661, 0.656, 17.93], [2.439, 10.128, 18.649], [10.163, 0.209, 12.721], [3.529, 7.788, 14.833], [6.066, 6.471, 17.506], [9.231, 7.055, 14.561], [5.085, -0.041, 16.081]]}, "run_times": ["melt and quench of 2 cells with the learned potential PET-MAD, 64 runs (167 atoms): 2,525 to 5,817 s each on 4 vCPUs (AMD EPYC, Intel Xeon).", "r²SCAN relaxation, 128 runs (167 atoms): 104 to 1,191 s each on 16 vCPUs (AMD EPYC, Intel Xeon).", "HSE06 single point, 4 runs (167 atoms): 773 to 1,158 s each on 16 vCPUs (Intel Xeon)."]}